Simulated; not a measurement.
{"formula": "K2NaOCl", "space_group": "Amm2", "property": "band gap", "method": {"name": "HSE06, without phonons or spin–orbit coupling, but for the values that name the coupling", "program": "dft", "known_error": "In our tests on 150 semiconductors to which it gave 1 to 4 eV, HSE06 missed the measured gap by 0.3 eV on average, and was up to about 1 eV too narrow in ionic ones."}, "values": {"band_gap_eV": 2.73, "gap_type": "direct", "valence_top_at": "Γ", "conduction_bottom_at": "Γ", "least_direct_gap_eV": 2.73, "band_gap_with_spin_orbit_eV": 2.73}, "structure": {"cell": {"a": 4.36, "b": 7.349, "c": 7.348}, "sites": [["K", "4d", 0, 0.2491, 0], ["Na", "2b", 0.5, 0, 0.2534], ["O", "2a", 0, 0, 0.2507], ["Cl", "2b", 0.5, 0, 0.7482]], "relaxed_in": "r²SCAN+rVV10", "starting_structure": "a calculated one, made by putting other elements into a structure from the Materials Project or the Crystallography Open Database and relaxing it with the learned potential PET-OMat"}, "ground_state": {"method": "r²SCAN+rVV10", "program": "dft", "energy_above_hull_meV_per_atom": 61, "band_gap_eV": 1.77, "magnetic_order": "none"}, "notes_on_the_results": {"notes": ["Spin–orbit coupling doesn't change the gap in r²SCAN on this structure, and so is taken not to change HSE06's.", "The remaining notes are on the crystal's structure and ground state.", "The crystal's structure is within 0.1 Å of space group P4/mmm."]}, "run_times": {"this_property": ["HSE06 single point with band energies (5 atoms, 90 k-points, bands at 3 k-points): 18 s on 16 vCPUs (Intel Xeon).", "r²SCAN single point, 2 runs (5 atoms): 4 s (72 k-points) and 10 s (300 k-points) on 4 vCPUs.", "r²SCAN single point with band energies, 4 runs (5 atoms, 72 k-points): from 6 s (bands at 5 k-points) to 13 s (bands at 100 k-points) on 4 vCPUs (Intel Xeon), summing to 31 s.", "r²SCAN+SOC single point with band energies (5 atoms, 72 k-points, with a search for the band edges over many further k-points): 30 s on 16 vCPUs (Intel Xeon).", "Together these used 16 vCPU-minutes.", "Of these, the runs added for a study of the band edges with spin–orbit coupling (methods run: r²SCAN, r²SCAN+SOC) used 11 vCPU-minutes.", "A calculation may also rest on runs that weren't added for it."]}}